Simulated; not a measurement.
{"molecule": "IrCp(CNMe)", "what": "The cross section and rate for the ionisation of (cyclopentadienyl)(methyl isocyanide)iridium by electrons, with its polarisability, in the gas", "formula": "C7H8IrN", "ligands": {"Cp": "cyclopentadienyl", "CNMe": "methyl isocyanide"}, "about": "Each species is calculated as one molecule in vacuum, in its lowest form found. Molecules are chosen to fill series, and some have never been made.", "series": ["The ions of MCp(CNMe), in the gas", "The ions of IrCpL (L neutral), in the gas"], "method": {"structure": "The lowest form found of the neutral, a triplet, from starts that the learned potential OrbMol-v2 proposed. It was relaxed in ωB97X-D3(BJ), in PySCF.", "cross_section": "The binary-encounter-Bethe (BEB) model of Kim and Rudd (Phys. Rev. A 50, 3954), a formula with no fitted constant, on the binding and kinetic energies of Hartree–Fock orbitals from PySCF 2.15.1. Those are in def2-TZVP. The level with the largest share (92%) of the orbital that ωB97X-D3(BJ)'s ion lacks is moved to ωB97M-V's vertical ionisation energy, as is any that lies above that, and the others keep Hartree–Fock's energies, which are often too deep. The rates depend strongly on those levels, so they're rougher than the peak. It's the total over all the ions that a collision gives, but leaves out excitation followed by autoionisation. Orbitals of like energies are listed together. Atoms beyond Ne have that basis uncontracted, and SBKJC core potentials, after Huo and Kim (Chem. Phys. Lett. 319, 576). Ionisation from those cores is left out.", "on_G₀W₀'s_levels": "The same sum, on ωB97X-D3(BJ)'s orbitals in that basis, with their binding energies from PySCF's G₀W₀ (density-fitted, by analytic continuation), and with no level moved. Each estimates a band of the photoelectron spectrum, without spin–orbit coupling, though beyond about 20 eV a real band often breaks up into satellites. Levels that DFT puts deeper than 40 eV only keep DFT's energies, and are marked so. A level's make-up is Löwdin's, in the free atoms' orbitals. Each spin has levels of its own, which only roughly stand for the ion's multiplets.", "dipole_and_polarisability": "ωB97M-V without its VV10 term, in PySCF, with all electrons in x2c-TZVPPall and diffuse functions. The polarisability is the electronic part alone, from the dipole in small static fields."}, "checks_against_measurements": ["On 1 measured peak cross section of a transition metal's compound, BEB on Hartree–Fock's levels is off by 0.30 Å² (2.0%), but that is too few to judge. BEB on G₀W₀'s levels is off by 9.7%.", "The rates, and the cross sections away from the peak, aren't checked.", "On 23 measured first photoelectron bands of transition metals' compounds (mostly closed shells), G₀W₀ is off by a mean of 0.25 eV (2.6%) and at most 0.7 eV, which passes the limit of 5% that was set beforehand. Their deeper levels aren't checked.", "On 16 measured polarisabilities (of hydrides, halides, three metallocenes and OsO4), ωB97M-V is off by a mean of 0.31 Å³ (3.6%), which passes the limit of 6% that was set beforehand, as do its trends. It had no case like this one, so this counts as unchecked."], "doubts": ["Some of these results are doubtful; see the notes after them."], "vertical_ionisation_energy_eV": {"ωB97M-V": 6.15, "PBE0-D3(BJ)": 6.19, "r²SCAN-D4": 6.29, "B2GP-PLYP-D3(BJ)": 6.15}, "Hartree–Fock_orbitals_[binding_eV,kinetic_eV,electrons]": [[6.8, 31.0, 1, "moved to the ionisation energy"], [7.0, 37.4, 1], [8.3, 46.0, 1], [8.7, 50.7, 1], [9.3, 49.8, 1], [9.5, 47.2, 1], [9.9, 40.0, 2], [10.2, 54.4, 2], [11.1, 45.8, 1], [11.8, 47.8, 1], [13.4, 36.9, 2], [13.7, 37.3, 2], [14.1, 31.2, 1], [14.3, 35.6, 5], [15.1, 33.3, 3], [15.4, 34.3, 1], [17.4, 41.3, 2], [17.5, 28.9, 4], [19.3, 26.8, 2], [20.1, 35.8, 4], [20.4, 42.8, 2], [26.2, 41.2, 4], [28.0, 43.7, 2], [31.9, 38.0, 2], [34.8, 57.9, 2], [64.1, 60.3, 3], [66.6, 59.9, 3], [112.8, 45.7, 2], [306.3, 436.0, 14], [424.4, 601.6, 2]], "BEB_cross_section_Å²": {"8 eV": 0.547, "10 eV": 1.52, "12 eV": 3.06, "15 eV": 5.49, "20 eV": 10.1, "30 eV": 17.1, "50 eV": 22.8, "70 eV": 23.9, "100 eV": 23.2, "200 eV": 18.5, "500 eV": 10.9, "1000 eV": 6.61}, "its_peak": {"eV": 73, "Å²": 23.9}, "BEB_rate_coefficient_for_Maxwellian_electrons_m³_per_s": {"kT = 2 eV": {"value": 1.9e-15, "with_the_methods'_highest_and_lowest_ionisation_energies": [1.8e-15, 1.9e-15]}, "kT = 3 eV": {"value": 9.5e-15, "with_the_methods'_highest_and_lowest_ionisation_energies": [9.3e-15, 9.6e-15]}, "kT = 5 eV": {"value": 4.4e-14, "with_the_methods'_highest_and_lowest_ionisation_energies": [4.3e-14, 4.4e-14]}, "kT = 10 eV": {"value": 1.9e-13, "with_the_methods'_highest_and_lowest_ionisation_energies": [1.8e-13, 1.9e-13]}}, "on_G₀W₀'s_levels": {"G₀W₀_levels_[binding_eV,kinetic_eV,electrons,make-up]": [[6.3, 36.2, 1, "41% C 2p, 27% Ir 5d"], [6.4, 43.2, 1, "53% C 2p, 33% Ir 5d"], [7.1, 52.2, 2, "81% Ir 5d"], [7.7, 52.0, 2, "77% Ir 5d"], [7.9, 54.8, 1, "88% Ir 5d"], [8.3, 53.2, 1, "76% Ir 5d"], [9.4, 36.7, 2, "72% C 2p, 22% Ir 5d"], [9.9, 40.0, 1, "60% C 2p, 30% Ir 5d"], [10.3, 42.9, 1, "52% C 2p, 38% Ir 5d"], [12.4, 37.9, 4, "46% C 2p, 33% N 2p"], [12.9, 36.3, 3, "77% C 2p"], [13.1, 36.7, 3, "76% C 2p"], [13.7, 33.2, 3, "70% C 2p, 21% H 1s"], [13.9, 34.7, 1, "63% C 2p, 25% H 1s"], [15.0, 40.0, 2, "50% C 2p"], [16.1, 29.6, 4, "51% C 2p, 22% H 1s"], [17.5, 27.2, 2, "53% C 2p, 29% H 1s"], [17.8, 36.7, 4, "48% C 2p, 25% C 2s"], [18.3, 43.3, 2, "32% C 2p, 20% H 1s"], [22.4, 42.1, 4, "55% C 2s, 29% C 2p"], [24.6, 45.6, 2, "40% C 2s, 36% N 2p"], [26.9, 38.6, 2, "62% C 2s, 25% C 2p"], [29.3, 58.4, 2, "49% N 2s, 26% C 2s"], [58.2, 60.6, 5, "99% Ir 5p", "DFT's"], [59.6, 60.2, 1, "98% Ir 5p", "DFT's"], [101.6, 46.7, 2, "96% Ir 5s", "DFT's"], [280.3, 435.5, 14, "99% C 1s", "DFT's"], [393.0, 601.1, 2, "99% N 1s", "DFT's"]], "BEB_cross_section_Å²": {"8 eV": 0.801, "10 eV": 2.59, "12 eV": 4.61, "15 eV": 8.03, "20 eV": 13.8, "30 eV": 21.8, "50 eV": 27.8, "70 eV": 28.7, "100 eV": 27.5, "200 eV": 21.6, "500 eV": 12.6, "1000 eV": 7.59}, "its_peak": {"eV": 68, "Å²": 28.7}, "BEB_rate_coefficient_for_Maxwellian_electrons_m³_per_s": {"kT = 2 eV": 2.9e-15, "kT = 3 eV": 1.4e-14, "kT = 5 eV": 6.1e-14, "kT = 10 eV": 2.4e-13}, "agreement": "Its first level, at 6.28 eV, is 1% above ωB97M-V's vertical ionisation energy without its spin–orbit shift. Its peak is 20% above that on Hartree–Fock's levels, and its rate at kT = 3 eV is 47% above theirs."}, "in_ωB97M-V": {"dipole_moment_D": 3.26, "mean_polarisability_Å³": 20.2}, "atoms_in_ωB97X-D3(BJ)_Å": "Ir 0.000 0.000 0.000; C 1.978 -0.726 0.729; C 1.930 0.694 0.919; C 1.821 1.310 -0.366; C 1.806 0.274 -1.354; C 1.904 -0.981 -0.680; H 2.100 -1.474 1.512; H 1.981 1.216 1.874; H 1.769 2.381 -0.558; H 1.739 0.416 -2.432; H 1.932 -1.961 -1.156; C -1.605 0.726 -0.734; N -2.558 1.203 -1.218; C -3.727 1.767 -1.782; H -4.090 2.593 -1.152; H -3.512 2.156 -2.789; H -4.516 1.003 -1.857", "notes_on_the_results": {"doubts": ["The methods disagree on the spin of IrCp(CNMe): the singlet is lower in B2GP-PLYP-D3(BJ), by up to 0.11 eV. The relaxed IrCp(CNMe) is taken as the triplet in every method."]}, "run_times": ["ωB97X-D3(BJ) relaxations of a neutral species, with its vibrations, and its single points in four functionals and with spin–orbit coupling, and its ions at that structure, its Hartree–Fock orbitals and its dipole in small fields, in PySCF (17 atoms): 1,843 s on 8 vCPUs (AMD EPYC).", "ωB97X-D3(BJ) single points of a neutral and its cation, with the neutral's Hartree–Fock orbitals and G0W0 levels, in PySCF (17 atoms): 213 s on 8 vCPUs (AMD EPYC)."]}